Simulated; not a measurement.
{"formula": "CrSb2", "space_group": "Pnnm", "property": "relaxed structure and ground state", "method": {"name": "vdW-DF2", "program": "VASP 6.6.1", "in_general": "The crystal is relaxed with density functional theory in VASP, a plane-wave PAW code, using vdW-DF2, a nonlocal van der Waals functional, with spin. DFT starts from a learned potential's guess (PET-MAD or PET-OMat) where that lies near the starting structure, and from the starting structure too where the guess goes far. A few collinear magnetic orders are tried wherever a moment survives, and the relaxation keeps the starting symmetry unless such an order lowers it. All this is at 0 K, for perfectly ordered crystals, without zero-point energy, spin–orbit coupling or a Hubbard U. VASP gives the energies, forces and stresses, and our own optimiser moves the atoms and the cell, with the stress corrected for the finite cutoff.", "caveats": ["This functional's exchange is a GGA's, which makes a magnetic insulator's gap far too narrow, or closes it. In our test rev-vdW-DF2 gave NiCl₂ 1.0 eV, where HSE06 gave 4.2."]}, "notes": ["This functional's exchange is a GGA's, which makes a magnetic insulator's gap far too narrow, or closes it. In our test rev-vdW-DF2 gave NiCl₂ 1.0 eV, where HSE06 gave 4.2."], "caution": "Some of these results are doubtful; see the notes after them.", "values": {"volume_Å3_per_atom": 26.11, "density_g_per_cm3": 6.26, "formation_energy_eV_per_atom": 0.151, "band_gap_eV": 0.0, "magnetic_order": "antiferromagnetic", "net_spin_moment_μB_per_formula_unit": 0.0, "largest_atomic_spin_moment_μB": 2.78}, "structure": {"cell": {"a": 6.161, "b": 7.158, "c": 3.553}, "sites": [["Cr", "2a", 0, 0, 0], ["Sb", "4g", 0.1834, 0.3659, 0]], "relaxed_in": "vdW-DF2", "starting_structure": "a measured one from the Crystallography Open Database", "before_relaxation": {"space_group": "Pnnm", "cell": {"a": 6.027, "b": 6.874, "c": 3.272}, "sites": [["Cr", "2a", 0, 0, 0], ["Sb", "4g", 0.1764, 0.3638, 0]]}}, "measured": ["Measured at an unlisted temperature: a = 6.027 Å, b = 6.874 Å and c = 3.272 Å (Acta Chemica Scandinavica A 33, 469, 1979; COD 9012573). The relaxed volume is 15.6% larger. In the measured cell, the relaxed fractional coordinates put every atom within 0.05 Å of its measured place."], "notes_on_the_results": {"notes": ["Relaxed CrSb₂: space group Pnnm, 6 atoms in the primitive cell, 26.11 Å³ per atom, 6.26 g/cm³", "Neighbours: Cr has 6 Sb (4 at 2.81 and 2 at 2.85 Å) [octahedron, angles 79 to 101°]. Sb has 3 Cr (2 at 2.81 and 1 at 2.85 Å) and 1 Sb at 2.97 Å. The shortest Cr–Cr distance is 3.55 Å.", "Formation energy: 0.151 eV per atom, from antiferromagnetic bcc Cr (space group Im-3m) and rhombohedral Sb (space group R-3m).", "Magnetism: antiferromagnetic, with no net moment. Spins are opposed in all of the Cr–Cr pairs at 3.55 Å and in half at 5.05 Å. The spins form (111) layers 1.4 Å apart, two up and two down. The moments within atomic spheres, whose radii are about 0.4 of each atom's shortest bond and so grow with it, are Cr ±2.78, Sb ±0.04 μB.", "This is the lowest state found from 26 collinear starts. On one structure close to the final one, rougher runs with fewer k-points give the states these energies in meV per Cr, by the share of Cr–Cr pairs that are opposed: all at 3.55 Å, half at 5.05 Å, none at 6.16 Å, 4/7 at 7.12 Å and all at 7.16 Å, −87; this order (all at 3.55 Å, half at 5.05 Å, all at 6.16 Å, 2/7 at 7.12 Å and all at 7.16 Å), −86; all at 3.55 Å, half at 5.05 Å, all at 6.16 Å, 2/7 at 7.12 Å and none at 7.16 Å, −86; all at 3.55 Å, half at 5.05 Å, none at 6.16 Å, 4/7 at 7.12 Å and none at 7.16 Å, −82; parallel, 0. With each relaxed and with the full k-points, this state lies 65 meV per Cr below parallel spins. The order that is lowest in the list ends 1.4 meV per Cr above this one. The list leaves out further states, from +7.0 up.", "This order shifts atoms by up to 0.01 Å, which is averaged out in the structure above.", "Band gap (vdW-DF2): none, as the valence and conduction bands overlap, by at least 0.20 eV. The density of states at the Fermi level, averaged over about 0.1 eV, is 0.15 per eV per atom."]}, "run_times": {"this_calculation": ["VASP, vdW-DF2 single point, 41 runs: from 35 s (6 atoms, 45 k-points, spin-polarised, light settings) to 23 min (12 atoms, 192 k-points, spin-polarised) on 16 vCPUs, summing to 3.0 h.", "VASP, vdW-DF2 single point, 5 runs (24 atoms, spin-polarised): from 7.2 min (48 k-points, light settings) to 54 min (96 k-points) on 32 vCPUs, summing to 1.8 h.", "The learned potential PET-OMat, finite-difference Hessian to precondition DFT's relaxation, 5 runs: from 8 s (12 atoms) to 10 s (24 atoms) on 4 vCPUs (Intel Xeon), summing to 46 s.", "VASP, vdW-DF2 relaxation, 4 runs (spin-polarised): from 6.2 min (6 atoms, 144 k-points, 4 steps) to 52 min (12 atoms, 80 k-points, 8 steps) on 16 vCPUs, summing to 2.0 h.", "VASP, vdW-DF2 relaxation (24 atoms, 48 k-points, spin-polarised, 9 steps): 2.8 h on 32 vCPUs (AMD EPYC).", "VASP, vdW-DF2 single point with band energies (12 atoms, 192 k-points, bands at 343 k-points, spin-polarised): 88 min on 16 vCPUs (Intel Xeon).", "Together these used 251 vCPU-hours."]}}